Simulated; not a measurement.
{"formula": "KSmS2", "space_group": "R-3m", "property": "surface energy and band edges", "of": {"face": "(1 0 -1 1)", "termination": "half a plane of K, with S at 0.83 Å beneath it as cut"}, "method": {"name": "r²SCAN+rVV10 on a slab, with HSE06 for the band edges that are marked so", "program": "our DFT code", "known_error": "In our tests on ten faces, ionisation energies were on average 0.4 eV off in HSE06 and 0.8 in r²SCAN, and up to 1.1 and 1.7 too low (MgO), and seven faces' affinities 0.3 and 0.4 eV off on average, and up to 0.9 and 1.2; the surface energy is untested."}, "notes": ["The band edges are the crystal's own, and leave out the face's states in the gap.", "The cut leaves half of one plane on each side, and a face that ends in a whole plane can have very different values.", "The cut breaks 9.9 K–S (3.18 Å) and 6.6 Sm–S (2.82 Å) bonds per nm², for the two new faces together.", "The band edges leave out the 4f levels of Sm, which may really lie in the gap and set the ionisation energy or the affinity.", "The slab is bare and stoichiometric. A learned potential (PET-OMat) chose its cut and starting positions, from which r²SCAN+rVV10 relaxed it, with its middle held. A reconstruction may have been missed.", "The remaining notes are on the crystal's structure and ground state.", "Sm is calculated as trivalent, with its 4f electrons held in the core, so their moment and levels are left out. Its PAW file is pslibrary's, regenerated with an added f projector that was set by agreement with VASP.", "Sm's empty 4f level may really lie below the conduction band, and narrow the gap.", "The gap in r²SCAN+rVV10 is usually too narrow, unless a real 4f level lies inside it."], "structure": {"cell": {"a": 4.11, "c": 21.831}, "sites": [["K", "3a", 0, 0, 0], ["Sm", "3b", 0, 0, 0.5], ["S", "6c", 0, 0, 0.2362]], "relaxed_in": "r²SCAN+rVV10", "starting_structure": "a measured one from the Crystallography Open Database", "slab": {"atoms": 48, "thickness_A": 21.1, "surface_cell": {"a": 7.65, "b": 8.22, "gamma": 74.4}}}, "values": {"surface_energy_J_per_m2": 0.77, "ionisation_energy_eV": 4.87, "electron_affinity_eV": 2.32, "ionisation_energy_hse06_eV": 5.2, "electron_affinity_hse06_eV": 2.06, "gap_at_face_eV": 2.35, "filled_surface_states_above_valence_top_eV": 0.19, "tensile_surface_stress_averaged_over_directions_N_per_m": 0.3, "outer_atoms_move_out_from_slab_middle_A": {"K": 0.04}}, "ground_state": {"method": "r²SCAN+rVV10", "program": "our DFT code", "energy_above_hull_meV_per_atom": 0, "magnetic_order_without_4f_moments": "none"}, "run_times": {"this_property": ["The learned potential PET-OMat, first guess at the structure, which DFT may not use (4 atoms): 10 s on 4 vCPUs (AMD EPYC).", "The learned potential PET-OMat, screening and relaxations of candidate slabs, 3 runs (at most 128 atoms): from 22 s (1 face) to 2.2 min (13 faces) on 16 vCPUs (AMD EPYC), summing to 3.1 min.", "Our DFT code, r²SCAN+rVV10 relaxation in a fixed cell, 2 runs (cell with vacuum): 24 s (20 atoms, 8 k-points, 5 steps) and 35 s (16 atoms, 12 k-points, 4 steps) on 4 vCPUs (Intel Xeon).", "Our DFT code, r²SCAN+rVV10 single point, 4 runs: from 5 s (4 atoms, 135 k-points) to 21 s (20 atoms, 15 k-points, cell with vacuum) on 4 vCPUs (Intel Xeon 6975P-C), summing to 55 s.", "Our DFT code, r²SCAN+rVV10 relaxation in a fixed cell, 4 runs (cell with vacuum): from 6 s (24 atoms, 12 k-points, 2 steps) to 32 s (48 atoms, 6 k-points, 6 steps) on 16 vCPUs (AMD EPYC), summing to 76 s.", "Our DFT code, r²SCAN+rVV10 single point, 5 runs (cell with vacuum): from 8 s (28 atoms, 15 k-points) to 18 s (48 atoms, 9 k-points) on 16 vCPUs, summing to 61 s.", "Our DFT code, r²SCAN+rVV10 single point, 3 runs: from 13 s (8 atoms, 63 k-points) to 26 s (20 atoms, 6 k-points, cell with vacuum) on 4 vCPUs (Intel Xeon), summing to 60 s.", "Our DFT code, r²SCAN+rVV10 single point with band energies, 3 runs (cell with vacuum): from 17 s (28 atoms, 15 k-points, bands at 26 k-points) to 48 s (48 atoms, 9 k-points, bands at 20 k-points) on 16 vCPUs, summing to 91 s.", "Our DFT code, r²SCAN+rVV10 single point with band energies, 2 runs (4 atoms, bands at 1 k-point): 7 s (64 k-points) and 8 s (108 k-points) on 4 vCPUs (Intel Xeon).", "Our DFT code, HSE06 single point, 4 runs: from 8 s (4 atoms, 108 k-points) to 8.7 min (32 atoms, 4 k-points, cell with vacuum) on 16 vCPUs (AMD EPYC), summing to 12 min.", "Together these used 5.2 vCPU-hours.", "These runs were for 3 cuts of its faces together."]}}